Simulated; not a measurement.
{"film": "W", "face": "W(110)", "precursor": "W(C6H6)2", "co_reactants": ["CH3CH(CH3)OH"], "abbreviations": {"C6H6": "benzene, C6H6"}, "about": "A calculated cycle of thermal atomic layer deposition (ALD), in growth on one face of the film itself, so it says nothing of nucleation on another material. Its values are calculated, and use a measurement only where they say so. The precursor and the process may never have been tried, and volatility wasn't calculated. * marks an adsorbed species, (g) a gas and (s) a solid. Formulas show which atoms are joined, and no multiple bonds.", "caveat": "In rev-vdW-DF2's tests of this slab with Cl, CO and an adatom, a finer k-mesh than the energies' moved an energy of adsorption by up to 0.04 eV (2.1%), a wider cell (where the site was the same) by 0.010 eV (0.5%), and more held layers by 0.02 eV (0.8%), where the percentages are of those energies' mean size.", "series": ["Thermal ALD on W(110) with CH3CH(CH3)OH, in which the metal's precursor changes", "Thermal ALD on W(110) from W(C6H6)2, in which the co-reactant changes", "Thermal ALD from W(C6H6)2 and CH3CH(CH3)OH, in which the film or its face changes"], "conditions": "W(C6H6)2 at 10 Pa for 2 s, then CH3CH(CH3)OH at 100 Pa for 10 s, each followed by 5 s in vacuum.", "method": {"slab": "The slab was cut from the crystal at rev-vdW-DF2's lattice (a = 3.172 Å), and is 6.7 Å thick, with its lowest 50% of atoms held.", "dft": "Plane-wave PAW DFT in our DFT code. Each adsorbed fragment and each step was calculated alone on a slab about 11 to 14 Å wide. Learned potentials proposed poses and paths, and rev-vdW-DF2 gave the structures and the adsorbates' harmonic vibrations. r²SCAN+rVV10, optB88-vdW and RPBE are single points on those. optB88-vdW is close kin to rev-vdW-DF2, so their agreement shows little. RPBE has no dispersion, and can leave a molecule unbound on those structures, which acts as a false barrier to its landing, so its kinetics means little for bulky precursors.", "network": "The steps were listed by rule: the loss of each ligand, the scissions of small fragments, chosen transfers of H and of ligands, and the ways to volatile products. A step outside that list may be faster. A metal complex or silane that any of our cycles doses is taken only in the pose in which it lands, even where a step makes it on the face. Some have a form that is lower by 0.2 to about 2 eV, so such a step can be far too slow. A larger ligand breaks down only by the one or two routes that a rough search with the learned potential PET-MAD found easiest, and takes H in one order. That choice matters: for one Ru precursor, adding other cycles' carbon fragments cut the growth 7 to 600 times, and the precursor's own deposition thousands of times.", "rates": "Harmonic transition-state theory, on the adsorbates' own modes less a saddle's lowest, with those under 50 cm⁻¹ raised to that, and ideal gases with their full entropy. There's no tunnelling, and equivalent paths count once. Diffusion and a molecule's landing in its adsorbed state are assumed to have no barrier. An atom joins or leaves a solid, with no barrier, as a bare adatom. On a flat face a lone one usually lies well above the solid, so the last ligand may leave more easily at a real step or island. A metal atom can also do so with one of the face's O, as at a kink, and in a further run with one halogen. Either can give etching, which may or may not be real. Where DFT's layers of a compound film's own elements, or of Al or Zn, gather into islands, atoms also pass straight between those and the solids, which can speed etching as well as growth, though a step's values are a lone adatom's. Other atoms first have to leave theirs.", "simulation": "Our own mean-field rate equations, with 15 sites a nm² and nothing fitted to measurements, ran from the clean face for up to 100 cycles. Residues can go on building up for thousands, so even a growth that isn't marked as still changing may later fall, or stop. By-products never return, one with a metal, Si or B but no C or H leaves no faster than its vapour pressure in that functional allows (where it isn't also a reactant, and the calculated solids and 100 Pa of O2 can make it up; RPBE's is often many powers of ten above the others', and can give false etching), and the face keeps its structure. In a cycle, residues stay on top and block the face, and a solid that their chemical potentials favour is only noted. The precursor was also run by itself, on the steps that all its cycles on this face share, and once more with its metal's carbides, nitrides, oxides and phosphides free to grow and one atomic layer of the film within reach. Any carbon of its own can also become graphite, with no barrier, in a third such run, and in no other. In those three its own O, and its N except on a nitride, are crowded as its other fragments are. No other solid has a surface of its own, so the model can miss the growth of an oxide that ends a real window. The cycles ended sooner only where they repeated exactly, or were very slow to integrate. Any others are marked as still changing if their deposit varied by over 5% plus 0.005 atoms a nm² in the last 30, unless they swing. A swing's mean can depend on the time steps. Bare foreign adatoms that are under 1e-20 a site name no solid, unless the face also holds islands of them, or bare carbon chains.", "crowding": "A fragment's binding weakens as in DFT's layers of it, or of one with the same two or more atoms other than H, and steeply beyond the densest, which a small cell can make too sharp for a large ligand. Any other, and NH3, is raised by the layer's spreading pressure times its van der Waals footprint, and if it's volatile by at most its binding. Any attraction in DFT's layers is left out, unless single atoms gather into islands. A gas with a calculated vapour pressure counts as volatile above 1e-4 Pa, a sharp switch that can itself start or stop the growth. Only this cycle's own layers lend their curves, so another cycle on this face may crowd the same fragment differently. A molecule that may lie on top of the layer takes almost no room, so one that evaporates slowly can pile up past a layer. A metal complex's saddle is raised as its reactants are, and any other by the mean of its two sides. There are no hydrogen bonds between unlike species, so NH3 and H2O are hindered too much. In 5678 of our rev-vdW-DF2 calculations of a fragment or a saddle in a layer of another, made after this rule was chosen, the mean rise was 0.52 eV, and 0.80 eV by this rule, whose mean error was 0.50 eV (77% of the rises' mean size). 40% of those layers were of O, CO, Cl or F, and 75% on pure metals. A full layer can jam, since a step's products need their whole size in it, which can give a false lack of growth. Growth can be very sensitive to those sizes: making one residue 7% smaller cut one cycle's a hundredfold, and giving fragments that differ only in H their own sizes, in place of one, moved some onsets by over 200 K, in several functionals alike. The model also assumes that H crowds only H, that bare metal atoms crowd only each other, that a co-reactant's own O, N, halogen, Si, B, Al or Zn species crowd only each other (but for O beside a halide or oxide precursor), and that all the rest crowd each other. In DFT's layers those groups do crowd each other. The assumption stands in for a real layer's defects and for reactions on top of it, so the groups' amounts can add up to more than a real face holds. One further run has a single group. Where a layer was calculated in two cells, and its lone fragment binds more strongly in the wider one than in the narrower, that gain is left out, as is any smaller repulsion."}, "checks_against_measurements": ["This model missed our pass mark against published processes (70% of each outcome right, and temperatures within 50 K, better than guessing their median and 75% in order). So did an earlier version, whose cases guided its changes. It ran at its own doses, on flat faces, and is fitted to no case, but wasn't built blind to any. Growth counted, self-limited or not, at any temperature that the paper tried, unless one foreign solid stayed favoured. The figures are rev-vdW-DF2's. Its new cases are too few for a pass. Of 6 processes that grew the metal, it grew it in 3, but all of those are just old cases with one more dose. In 6 that grew an oxide or a nitride, it grew no metal, but nothing else either. For 7 precursors, its temperatures of decomposition were a mean 219 K from the published ones (42% of the absolute temperature; +162 K with its sign), or 120 K (23%; +40 K) if their carbon can become graphite, against 85 K for guessing their median. Many of the published ones are only upper bounds, and one is disputed. On the old cases, which are no test of the changes, it grew the metal in 19 of the 24 that did (RPBE in 4, and rev-vdW-DF2 in 2 if every adsorbate crowds every other), and wrongly in 3 of the 11 that didn't. It was off by 78 K (16%; +58 K) in 18 lowest reported temperatures of growth, against 47 K for guessing, and by 267 K (50%; +255 K) in 8 of decomposition, or 126 K (24%; +37 K) with graphite, against 86 K. Temperatures outside 50 to 650 °C count as those ends, and without graphite 9 of the 15 precursors didn't decompose below 650 °C. Most of the processes that grew the metal burn the ligands of Ru, Rh or Ir, and none confirms the model's growth from a chloride, or of a silicide or an aluminide.", "The model also missed our pass mark on published processes for Co, Cu, Ni, Pt, W and four nitrides, with no silicide or aluminide among them. They were listed beforehand, but the model was then changed after runs on closely related cycles, and a few weren't calculated. In rev-vdW-DF2 it grew the metal in 13 of 15 that did (7 if every adsorbate crowds every other, and 4 in RPBE), though two of those were only a Cu precursor's own decomposition. The count stayed at 13 until more of nitrogen's steps were added, which made it 14, but that came after these results had been seen, so the gain is no test. It grew the metal in just 2 of 12 more that had been set aside as poorer tests. It grew a conducting nitride in 2 of 10 that did, and only from 450 °C. Of 28 that gave an oxide, another nitride or nothing, it wrongly grew the conductor in 11 (4 with that crowding), and nothing in 14. With O₂ or O₃ as the only co-reactant, all 12 processes of Co, Cu, Ni and W really gave oxides, but it gave the metal in 7. It was off by a mean 122 K (23% of the absolute temperature; +89 K with its sign) in 11 lowest reported temperatures of growth, most of all on the nitrides, against 79 K for guessing their median. In 11 temperatures of decomposition, many only bounds and none on Cu or Ni, it was off by 264 K (51%; +264 K), or 135 K (26%; +84 K) with graphite, against 66 K. Those figures count as 650 °C the 2 that didn't grow below that, and the 7 that didn't decompose (1 with graphite).", "Against the tabulated enthalpies of 26 whole reactions of 12 precursors (halides, carbonyls and RuO₄), for each molecule of precursor, the mean absolute error was 1.57 eV (47% of the mean size) in rev-vdW-DF2, 1.59 (47%) in r²SCAN+rVV10, 1.94 (57%) in optB88-vdW and 1.76 (52%) in RPBE. Every one was too far uphill in every method, so the methods' spread doesn't show this error. VASP repeated three of them in all but RPBE, and was a further 0.05 to 0.36 eV uphill (2% to 13% of the error). In rev-vdW-DF2, 93 differences between them of over 0.3 eV (5.1 on average) were 15% off, and 95% had the right sign. So rev-vdW-DF2 missed our pass mark (0.5 eV and 15%). For 3 that burn two precursors' ligands, the mean absolute error was 5.53 eV (8.9% of the mean size) in rev-vdW-DF2, 4.46 (7.1%) in r²SCAN+rVV10, 5.67 (9.1%) in optB88-vdW and 4.88 (7.8%) in RPBE. So rev-vdW-DF2 missed our pass mark (the same).", "Against 15 barriers of small molecules on Ru, Rh, Ir and NiAl, derived from measurements (three are those of functionals that match molecular beams, one of them RPBE), the mean absolute error was 0.41 eV (46% of the mean size) in rev-vdW-DF2, 0.50 (55%) in r²SCAN+rVV10, 0.35 (39%) in optB88-vdW and 0.16 (18%) in RPBE. On average rev-vdW-DF2 put the 7 from the gas 0.56 eV (77%) too low, the 5 splittings on the surface 0.29 eV (31%) too low and the 3 recombinations 0.28 eV (22%) too high. In rev-vdW-DF2, 29 differences between them of over 0.2 eV (0.87 on average) were 58% off, and 86% had the right sign. So rev-vdW-DF2 missed our pass mark (0.2 eV and 25%, with differences under 50% off and 85% right in sign). RPBE met it. Trends between faces are barely tested. No measured case had a halogen, a precursor or a large ligand, or was on Mo or a silicide.", "Against 9 binding energies of H, O and small molecules on Ru, Rh and Ir, derived from measurements, the mean absolute error was 0.33 eV (29% of the mean size) in rev-vdW-DF2, 0.49 (43%) in r²SCAN+rVV10, 0.33 (29%) in optB88-vdW and 0.29 (25%) in RPBE. In rev-vdW-DF2, all of them were too strong. RPBE's error is mostly that of NH₃ and two alkanes, which it binds too weakly or not at all. In rev-vdW-DF2, 7 differences between them of over 0.2 eV (0.61 on average) were 25% off, and 100% had the right sign. So rev-vdW-DF2 missed our pass mark (0.2 eV and 25%, with differences under 50% off and 85% right in sign). Trends between faces are barely tested. No measured case had a halogen, a precursor or a large ligand, or was on Mo or a compound."], "this_network": {"fragments": 71, "steps": {"with a saddle": 94, "with an estimated top": 2}, "layers": 11}, "how_steps_are_given": "Each functional's list is the reaction energy and the barrier (electronic, in eV), and log10 of the rate constant per second at 200, 300 and 400 °C. All are for the bare face, and count from reactants that lie apart, so crowding changes them. A rate is the constant times each reactant's coverage, and a landing's is for one site at its dose's pressure. The bonds and the prefactor are rev-vdW-DF2's, and the prefactor goes with the electronic barrier at 300 °C. The lists of fastest steps rank only scissions, chosen transfers and desorption, and not additions or most other reverse steps, which may be faster.", "cycle": {"simulation": "rev-vdW-DF2's at 400 °C", "outcome": "no growth of W, with solid WC favoured", "route": "A closed route for one unit of film, which doesn't run at any useful rate. It's pieced together from the commonest steps in any of that simulation's cycles, with a preference for taking up a co-reactant and for ordinary by-products.", "net": {"reaction": "W(C6H6)2(g) + 18 CH3CH(CH3)OH(g) → W(s) + 18 CH3C(CH3)O(g) + 12 CH4(g)", "electronic energy, and free energy at 200, 300 and 400 °C with each gas at 1 bar, in eV": {"rev-vdW-DF2": [-2.0, -12.99, -14.94, -16.87], "r²SCAN+rVV10": [-1.7, -12.69, -14.63, -16.57], "optB88-vdW": [-2.72, -13.72, -15.66, -17.59], "RPBE": [-6.27, -17.26, -19.21, -21.14]}, "agreement": "The functionals agree on the sign at 300 °C, where they differ by up to 4.58 eV, or 28% of its mean size.", "by_other_methods": {"about": "Enthalpy at 298 K, partly from measurement. The gases and the solid's free atoms are in each method, in Gaussians, with rev-vdW-DF2's vibrations. The atoms condense by their elements' measured enthalpies of sublimation (CRC Handbook, 2000), and a compound forms from its elements in rev-vdW-DF2. It has no spin–orbit coupling, whose lowering of a heavy atom would put deposition further downhill. No rate or simulation uses it. Against the tabulated enthalpies of 12 reductions of gaseous halides and oxides by H₂, the mean absolute error was 0.46 eV (20% of the mean size) in ωB97M-V, 0.55 (23%) in ωB97M(2) and 0.35 (15%) in CCSD(T). So ωB97M-V missed our pass mark (0.5 eV and 15%). On the 26 reactions by which the slabs' methods were checked, the mean absolute error was 0.72 eV (21% of the mean size) in ωB97M-V, 0.85 (25%) in ωB97M(2) and 0.32 (9.4%) in CCSD(T). On the 3 that burn ligands, the mean absolute error was 1.68 eV (2.7% of the mean size) in ωB97M-V, 1.68 (2.7%) in ωB97M(2) and 0.32 (2.1%) in CCSD(T) (on the 1 that gave a value). No scored case had Rh or Ir.", "enthalpy_at_25_°C_eV": {"CCSD(T)": -2.31, "ωB97M-V": -3.4, "ωB97M(2)": -2.27}}}, "doses": [{"dose": "W(C6H6)2", "sum": "W(C6H6)2(g) + 36 H* → W(s) + 12 CH4(g)", "steps": [{"step": "W(C6H6)2(g) → W(C6H6)2*", "rev-vdW-DF2": [-1.89, 0.0, 3.6, 3.6, 3.6], "r²SCAN+rVV10": [-2.2, 0.0, 3.6, 3.6, 3.6], "optB88-vdW": [-1.69, 0.0, 3.6, 3.6, 3.6], "RPBE": [-0.03, 0.0, 1.2, 1.1, 1.2]}, {"step": "W(C6H6)2* → W(cyclo[CCHCHCHCHCH])(C6H6)* + H*", "rev-vdW-DF2": [-4.67, 0.62, 7.3, 8.2, 8.9], "r²SCAN+rVV10": [-5.17, 0.58, 7.7, 8.6, 9.2], "optB88-vdW": [-4.54, 0.68, 6.7, 7.7, 8.4], "RPBE": [-3.76, 0.66, 7.0, 7.9, 8.6], "bonds_at_the_saddle": "C–H 1.58 Å", "log10_prefactor": 13.7}, {"step": "W(cyclo[CCHCHCHCHCH])(C6H6)* → W(C6H6)* + cyclo[CCHCHCHCHCH]*", "rev-vdW-DF2": [0.29, 0.99, 2.4, 4.4, 5.8], "r²SCAN+rVV10": [0.24, 1.16, 0.7, 3.0, 4.6], "optB88-vdW": [0.33, 0.84, 4.1, 5.8, 7.0], "RPBE": [0.33, 0.49, 7.8, 8.9, 9.6], "bonds_at_the_saddle": "W–C 3.14 Å", "log10_prefactor": 13.2}, {"step": "W(C6H6)* → W* + C6H6*", "rev-vdW-DF2": [-0.04, 0.43, 8.0, 8.9, 9.5], "r²SCAN+rVV10": [-0.08, 0.52, 6.9, 8.0, 8.8], "optB88-vdW": [-0.1, 0.33, 9.0, 9.7, 10.2], "RPBE": [-0.19, 0.36, 8.7, 9.5, 10.0], "bonds_at_the_saddle": "W–C 3.37 Å", "log10_prefactor": 12.6}, {"step": "C6H6* → cyclo[CCHCHCHCHCH]* + H*", "rev-vdW-DF2": [-0.04, 0.84, 5.8, 7.1, 8.1], "r²SCAN+rVV10": [-0.09, 5.1, 6.5, 7.6], "optB88-vdW": [-0.04, 0.87, 5.5, 6.9, 7.9], "RPBE": [-0.03, 0.89, 5.3, 6.7, 7.7], "bonds_at_the_saddle": "C–H 1.68 Å", "log10_prefactor": 14.5}, {"step": "cyclo[CCHCHCHCHCH]* → CHCHCHCHCCH*", "times": "2", "rev-vdW-DF2": [-1.36, 0.68, 6.4, 7.5, 8.3], "r²SCAN+rVV10": [-1.63, 0.62, 7.0, 8.0, 8.8], "optB88-vdW": [-1.19, 0.76, 5.5, 6.8, 7.7], "RPBE": [-1.3, 0.73, 5.8, 7.0, 7.9], "bonds_at_the_saddle": "C–C 1.99 Å", "log10_prefactor": 13.5}, {"step": "CHCHCHCHCCH* → CHCCHCHCCH* + H*", "times": "2", "rev-vdW-DF2": [-1.1, 0.47, 8.9, 9.7, 10.2], "r²SCAN+rVV10": [-1.24, 0.48, 8.9, 9.7, 10.2], "optB88-vdW": [-1.13, 0.5, 8.7, 9.5, 10.0], "RPBE": [-1.23, 0.54, 8.2, 9.1, 9.8], "bonds_at_the_saddle": "C–H 1.46 Å", "log10_prefactor": 13.9}, {"step": "CHCCHCHCCH* → CHCCHCHC* + CH*", "times": "2", "rev-vdW-DF2": [-0.09, 1.0, 3.0, 4.8, 6.1], "r²SCAN+rVV10": [-0.24, 0.99, 3.1, 4.9, 6.2], "optB88-vdW": [-0.05, 1.05, 2.4, 4.3, 5.7], "RPBE": [-0.01, 1.13, 1.5, 3.6, 5.0], "bonds_at_the_saddle": "C–C 2.05 Å", "log10_prefactor": 13.6}, {"step": "CHCCHCHC* → CCHCHC* + CH*", "times": "2", "rev-vdW-DF2": [-0.34, 0.93, 4.2, 5.8, 7.0], "r²SCAN+rVV10": [-0.53, 0.94, 4.1, 5.8, 6.9], "optB88-vdW": [-0.33, 0.95, 4.0, 5.7, 6.9], "RPBE": [-0.42, 0.95, 4.0, 5.7, 6.9], "bonds_at_the_saddle": "C–C 2.03 Å", "log10_prefactor": 14.0}, {"step": "CCHCHC* → CCHCC* + H*", "times": "2", "rev-vdW-DF2": [-0.03, 0.98, 3.6, 5.2, 6.4], "r²SCAN+rVV10": [-0.11, 1.03, 3.1, 4.8, 6.0], "optB88-vdW": [0.05, 1.07, 2.7, 4.5, 5.7], "RPBE": [0.05, 1.08, 2.6, 4.4, 5.6], "bonds_at_the_saddle": "C–H 1.41 Å", "log10_prefactor": 13.9}, {"step": "CCHCC* → CHC* + C2*", "times": "2", "rev-vdW-DF2": [-1.31, 0.26, 10.4, 10.8, 11.1], "r²SCAN+rVV10": [-1.62, 0.16, 11.5, 11.7, 11.9], "optB88-vdW": [-1.29, 0.31, 9.8, 10.4, 10.7], "RPBE": [-1.33, 0.33, 9.7, 10.2, 10.6], "bonds_at_the_saddle": "C–C 1.80 Å", "log10_prefactor": 13.1}, {"step": "CHC* → C2* + H*", "times": "2", "rev-vdW-DF2": [-0.15, 1.0, 3.8, 5.5, 6.7], "r²SCAN+rVV10": [-0.28, 1.04, 3.5, 5.2, 6.4], "optB88-vdW": [-0.13, 1.04, 3.5, 5.2, 6.4], "RPBE": [-0.12, 1.08, 3.0, 4.9, 6.1], "bonds_at_the_saddle": "C–H 1.61 Å", "log10_prefactor": 14.3}, {"step": "C2* → 2 C*", "times": "4", "rev-vdW-DF2": [0.17, 1.89, -6.3, -2.8, -0.4], "r²SCAN+rVV10": [0.07, 1.94, -6.9, -3.3, -0.8], "optB88-vdW": [0.24, 1.89, -6.3, -2.8, -0.4], "RPBE": [0.37, 1.86, -6.0, -2.6, -0.2], "bonds_at_the_saddle": "C–C 2.04 Å", "log10_prefactor": 13.8}, {"step": "C* + H* → CH*", "times": "8", "rev-vdW-DF2": [-0.11, 1.17, 1.2, 3.3, 4.8], "r²SCAN+rVV10": [-0.01, 1.26, 0.3, 2.6, 4.2], "optB88-vdW": [-0.17, 1.16, 1.3, 3.4, 4.9], "RPBE": [-0.25, 1.06, 2.4, 4.3, 5.7], "bonds_at_the_saddle": "C–H 1.58 Å", "log10_prefactor": 13.6}, {"step": "CH* + H* → CH2*", "times": "12", "rev-vdW-DF2": [0.88, 1.07, 1.9, 3.9, 5.3], "r²SCAN+rVV10": [1.08, 1.17, 0.8, 3.0, 4.5], "optB88-vdW": [0.86, 1.09, 1.7, 3.7, 5.1], "RPBE": [0.92, 1.08, 1.8, 3.8, 5.2], "bonds_at_the_saddle": "C–H 1.46 Å", "log10_prefactor": 13.2}, {"step": "CH2* + H* → CH3*", "times": "12", "rev-vdW-DF2": [0.43, 1.01, 2.6, 4.5, 5.9], "r²SCAN+rVV10": [0.52, 1.14, 1.2, 3.4, 4.9], "optB88-vdW": [0.39, 1.0, 2.7, 4.6, 6.0], "RPBE": [0.39, 1.01, 2.6, 4.5, 5.9], "bonds_at_the_saddle": "C–H 1.69 Å", "log10_prefactor": 13.4}, {"step": "CH3* + H* → CH4*", "times": "12", "rev-vdW-DF2": [0.86, 1.56, -2.5, 0.6, 2.7], "r²SCAN+rVV10": [1.15, 1.82, -5.2, -1.7, 0.7], "optB88-vdW": [0.69, 1.47, -1.5, 1.3, 3.3], "RPBE": [0.42, 1.4, -0.8, 2.0, 3.9], "bonds_at_the_saddle": "C–H 1.50 Å", "log10_prefactor": 14.3}, {"step": "CH4* → CH4(g)", "times": "12", "rev-vdW-DF2": [0.12, 0.12, 11.3, 11.3, 11.3], "r²SCAN+rVV10": [0.15, 0.15, 11.0, 11.0, 11.1], "optB88-vdW": [0.15, 0.15, 10.9, 11.0, 11.0], "RPBE": [-0.07, 0.0, 13.0, 13.0, 12.7], "log10_prefactor": 12.4}, {"step": "W* → W(s)", "reaction_energy_eV": {"rev-vdW-DF2": -1.3, "r²SCAN+rVV10": -1.36, "optB88-vdW": -1.22, "RPBE": -1.2}}]}, {"dose": "CH3CH(CH3)OH", "sum": "18 CH3CH(CH3)OH(g) → 18 CH3C(CH3)O(g) + 36 H*", "steps": [{"step": "CH3CH(CH3)OH(g) → CH3CH(CH3)OH*", "times": "18", "rev-vdW-DF2": [-1.04, 0.0, 5.0, 5.0, 4.9], "r²SCAN+rVV10": [-1.21, 0.0, 5.0, 5.0, 4.9], "optB88-vdW": [-1.09, 0.0, 5.0, 5.0, 4.9], "RPBE": [-0.25, 0.0, 3.5, 3.3, 3.1]}, {"step": "CH3CH(CH3)OH* → CH3CH(CH3)O* + H*", "times": "18", "rev-vdW-DF2": [-1.53, 0.29, 11.2, 11.5, 11.6], "r²SCAN+rVV10": [-1.74, 0.27, 11.4, 11.6, 11.8], "optB88-vdW": [-1.51, 0.33, 10.7, 11.1, 11.3], "RPBE": [-1.19, 0.45, 9.4, 10.0, 10.4], "bonds_at_the_saddle": "O–H 1.20 Å", "log10_prefactor": 14.0}, {"step": "CH3CH(CH3)O* → CH3C(CH3)O* + H*", "times": "18", "rev-vdW-DF2": [-0.12, 0.83, 5.5, 6.8, 7.7], "r²SCAN+rVV10": [-0.24, 0.82, 5.6, 6.9, 7.8], "optB88-vdW": [-0.04, 0.94, 4.4, 5.8, 6.9], "RPBE": [0.04, 0.98, 3.9, 5.5, 6.6], "bonds_at_the_saddle": "C–H 1.56 Å", "log10_prefactor": 14.1}, {"step": "CH3C(CH3)O* → CH3C(CH3)O(g)", "times": "18", "rev-vdW-DF2": [1.96, 1.96, -2.2, 1.3, 3.8], "r²SCAN+rVV10": [2.25, 2.25, -5.3, -1.2, 1.6], "optB88-vdW": [1.97, 1.97, -2.3, 1.3, 3.8], "RPBE": [0.73, 0.73, 10.9, 12.1, 13.0], "log10_prefactor": 18.6}]}]}, "competing_reactions": {"fastest_steps_of_each_reactant_and_ligand": {"W(C6H6)2*": [{"step": "W(C6H6)2* → W(cyclo[CCHCHCHCHCH])(C6H6)* + H*", "values": "as above"}, {"step": "W(C6H6)2* → W(C6H6)* + C6H6*", "note": "Its top isn't a converged saddle, but is held where a learned potential's was.", "rev-vdW-DF2": [-4.34, 2.4, 4.0, 5.1], "r²SCAN+rVV10": [-4.84, 0.85, 3.0, 4.5, 5.5], "optB88-vdW": [-4.17, 0.89, 2.6, 4.1, 5.2], "RPBE": [-3.4, 0.77, 3.9, 5.2, 6.2], "log10_prefactor": 12.0}, {"step": "W(C6H6)2* → W(C6H6)2(g)", "rev-vdW-DF2": [1.89, 1.89, -4.3, -0.8, 1.7], "r²SCAN+rVV10": [2.2, 2.2, -7.7, -3.6, -0.7], "optB88-vdW": [1.69, 1.69, -2.2, 1.0, 3.2], "RPBE": [0.03, 0.03, 13.0, 13.1, 13.1], "log10_prefactor": 15.8}], "CH3CH(CH3)OH*": [{"step": "CH3CH(CH3)OH* → CH3CH(CH3)O* + H*", "values": "as above"}, {"step": "CH3CH(CH3)OH* → CH3CH(CH3)OH(g)", "rev-vdW-DF2": [1.04, 1.04, 6.1, 7.8, 9.0], "r²SCAN+rVV10": [1.21, 1.21, 4.3, 6.3, 7.8], "optB88-vdW": [1.09, 1.09, 5.5, 7.4, 8.7], "RPBE": [0.25, 0.25, 13.0, 13.1, 13.1], "log10_prefactor": 17.0}, {"step": "CH3CH(CH3)OH* → CH3CH(CH2)OH* + H*", "rev-vdW-DF2": [-0.56, 0.68, 6.2, 7.2, 7.9], "r²SCAN+rVV10": [-0.76, 0.65, 6.4, 7.4, 8.1], "optB88-vdW": [-0.45, 0.77, 5.2, 6.4, 7.2], "RPBE": [-0.25, 0.9, 3.8, 5.2, 6.2], "bonds_at_the_saddle": "C–H 1.46 Å", "log10_prefactor": 13.1}], "C6H6*": [{"step": "C6H6* → cyclo[CCHCHCHCHCH]* + H*", "values": "as above"}, {"step": "C6H6* → CHCHCHCHCHCH*", "rev-vdW-DF2": [-0.45, 0.97, 3.1, 4.8, 6.0], "r²SCAN+rVV10": [-0.64, 0.99, 2.8, 4.6, 5.8], "optB88-vdW": [-0.32, 1.0, 2.7, 4.5, 5.7], "RPBE": [-0.34, 1.0, 2.7, 4.4, 5.7], "bonds_at_the_saddle": "C–C 1.96 Å", "log10_prefactor": 13.3}, {"step": "C6H6* → C6H6(g)", "rev-vdW-DF2": [2.53, 2.53, -10.4, -5.7, -2.4], "r²SCAN+rVV10": [2.95, 2.95, -14.9, -9.3, -5.5], "optB88-vdW": [2.29, 2.29, -7.8, -3.5, -0.6], "RPBE": [0.97, 0.97, 6.2, 8.0, 9.3], "log10_prefactor": 16.6}]}, "the_precursor_alone": {"about": "One dose and purge of the precursor on the clean face at 400 °C, in rev-vdW-DF2's simulation.", "gases_given_off_less_taken_up_per_nm2": {"H2(g)": 7.0, "W(C6H6)2(g)": -1.5, "C6H6(g)": 0.73}, "left_on_each_nm2": {"C2*": 7.0}, "one_of_its_routes": "W(C6H6)2(g) → W(s) + C6H6(g) + 3 H2(g) + 3 C2*", "steps": [{"step": "W(C6H6)2(g) → W(C6H6)2*", "values": "as above"}, {"step": "W(C6H6)2* → W(cyclo[CCHCHCHCHCH])(C6H6)* + H*", "values": "as above"}, {"step": "W(cyclo[CCHCHCHCHCH])(C6H6)* → W(C6H6)* + cyclo[CCHCHCHCHCH]*", "values": "as above"}, {"step": "W(C6H6)* → W* + C6H6*", "values": "as above"}, {"step": "C6H6* → C6H6(g)", "values": "as above"}, {"step": "cyclo[CCHCHCHCHCH]* → CHCHCHCHCCH*", "values": "as above"}, {"step": "CHCHCHCHCCH* → CHCCHCHCCH* + H*", "values": "as above"}, {"step": "CHCCHCHCCH* → CHCCHCHC* + CH*", "values": "as above"}, {"step": "CHCCHCHC* → CCHCHC* + CH*", "values": "as above"}, {"step": "CCHCHC* → CCHCC* + H*", "values": "as above"}, {"step": "CCHCC* → CHC* + C2*", "values": "as above"}, {"step": "CHC* → C2* + H*", "values": "as above"}, {"step": "CH* → C* + H*", "times": "2", "rev-vdW-DF2": [0.11, 1.28, 0.6, 2.8, 4.4], "r²SCAN+rVV10": [0.01, 1.27, 0.7, 2.9, 4.4], "optB88-vdW": [0.17, 1.33, 0.1, 2.3, 4.0], "RPBE": [0.25, 1.32, 0.2, 2.5, 4.1], "bonds_at_the_saddle": "C–H 1.58 Å", "log10_prefactor": 14.1}, {"step": "2 C* → C2*", "rev-vdW-DF2": [-0.17, 1.71, -4.8, -1.7, 0.5], "r²SCAN+rVV10": [-0.07, 1.87, -6.5, -3.1, -0.7], "optB88-vdW": [-0.24, 1.65, -4.1, -1.1, 1.0], "RPBE": [-0.37, 1.5, -2.5, 0.2, 2.2], "bonds_at_the_saddle": "C–C 2.04 Å", "log10_prefactor": 13.4}, {"step": "2 H* → H2*", "times": "3", "rev-vdW-DF2": [1.03, 1.07, 2.5, 4.6, 6.0], "r²SCAN+rVV10": [1.21, 1.23, 0.6, 3.0, 4.8], "optB88-vdW": [1.0, 1.05, 2.8, 4.7, 6.1], "RPBE": [1.01, 1.06, 2.7, 4.7, 6.1], "bonds_at_the_saddle": "H–H 1.05 Å", "log10_prefactor": 14.0}, {"step": "H2* → H2(g)", "times": "3", "rev-vdW-DF2": [0.43, 0.43, 10.3, 11.0, 11.5], "r²SCAN+rVV10": [0.58, 0.58, 8.8, 9.7, 10.4], "optB88-vdW": [0.37, 0.37, 11.0, 11.5, 11.9], "RPBE": [0.25, 0.25, 12.2, 12.6, 12.8], "log10_prefactor": 14.8}, {"step": "W* → W(s)", "values": "as above"}]}, "by_thermodynamics": {"about": "Each reactant's most favourable overall reaction by itself or with the film, whatever its rate, among the calculated solids and this network's gases, by rev-vdW-DF2's free energy at 300 °C.", "W(C6H6)2": {"reaction": "11 W(s) + W(C6H6)2(g) → 12 WC(s) + 6 H2(g)", "electronic energy, and free energy at 200, 300 and 400 °C with each gas at 1 bar, in eV": {"rev-vdW-DF2": [-8.59, -12.39, -12.88, -13.36], "r²SCAN+rVV10": [-8.09, -11.89, -12.38, -12.86], "optB88-vdW": [-8.11, -11.91, -12.4, -12.88], "RPBE": [-4.4, -8.21, -8.69, -9.18]}, "agreement": "The functionals agree on the sign at 300 °C, where they differ by up to 4.19 eV, or 36% of its mean size."}, "CH3CH(CH3)OH": {"reaction": "3.362 W(s) + CH3CH(CH3)OH(g) → 0.02128 W17O47(s) + 3 WC(s) + 4 H2(g)", "electronic energy, and free energy at 200, 300 and 400 °C with each gas at 1 bar, in eV": {"rev-vdW-DF2": [-1.14, -3.4, -3.68, -3.97], "r²SCAN+rVV10": [-0.8, -3.05, -3.33, -3.62], "optB88-vdW": [-1.2, -3.46, -3.74, -4.03], "RPBE": [0.18, -2.07, -2.36, -2.65]}, "agreement": "The functionals agree on the sign at 300 °C, where they differ by up to 1.38 eV, or 42% of its mean size."}}, "decomposition_in_the_gas": {"method": "Single points in Gaussian bases in our DFT code, on PBE0-D3(BJ) structures, for the single steps that a search with the learned potential OrbMol-v2 found likeliest. Saddles have transition-state theory's rates, and bonds that break without one a ceiling, from rejoining at every collision. The rates are for 10 Pa of the vapour in 100 Pa of N2, and are forward ones alone, so less is lost where the products rejoin. Surfaces, chains and routes of several steps aren't counted, and can be far faster. Against 5 measured rates of silanes' and aluminium alkyls' eliminations at high pressure, the rates were off by a mean factor of 18.1 in ωB97M-V, 19.8 in PBE0-D3(BJ) and 86.0 in r²SCAN-D4. As free-energy barriers, in ωB97M-V, 8 differences between them of over 0.2 eV (0.68 on average) were 29% off, and 100% had the right sign. So ωB97M-V missed our pass mark (tenfold, with differences under 50% off and 85% right in sign). No transition metal's rate was checked, nor the slowing at low pressure. These rates aren't in the simulation.", "W(C6H6)2": {"fastest_at_400_°C": "W(C6H6)2 → W(C6H6) + C6H6", "log10 of a ceiling on the calculated channels' forward rate per second at 200, 300 and 400 °C": {"ωB97M-V": [-22.9, -15.5, -10.2], "PBE0-D3(BJ)": [-22.8, -15.4, -10.2], "r²SCAN-D4": [-22.5, -15.1, -10.0], "ωB97M(2)": [-27.0, -18.9, -13.1]}}, "CH3CH(CH3)OH": {"fastest_at_400_°C": "CH3CH(CH3)OH → CH3CHCH2 + H2O", "log10 of the calculated channels' forward rate per second at 200, 300 and 400 °C": {"ωB97M-V": [-16.1, -10.9, -7.3], "PBE0-D3(BJ)": [-15.7, -10.5, -6.9], "r²SCAN-D4": [-14.0, -9.2, -5.6], "ωB97M(2)": [-16.6, -11.3, -7.6], "CCSD(T)": [-16.9, -11.6, -7.8]}}}}, "simulated_growth": {"about": "Simulated every 25 °C. Growth is the metal's atoms a nm² in the last cycle, and counts from 0.15. It's unlimited, as in chemical vapour deposition, if it's over 30 or if a dose of the precursor by itself still deposits over a quarter as much after 200 to 1,900 s of it, on the shared steps, which lack any traps or routes that this cycle's add. That deposit may then still be changing, by tenfold or more. What one reactant deposits otherwise is named at about that share, and etching is a net loss of the metal. Such rates assume an endless supply of gas. Self-limited growth needn't be saturated, since the cycle may clear the residues that stop a reactant by itself. A window is where growth is self-limited, the metal's share of the deposit is within 9 at.% of the film's, the precursor doesn't go on depositing with its residues, and no foreign solid is named. One is named only if it's favoured at the end of every dose (in unlimited growth, of the precursor's), among the elements and the incomplete set of compounds, nearly all binary, that were calculated. The face also has to hold over one atom a nm² of each of its foreign elements, even if only in whole ligands, so a solid may be favoured within a window too. Of several, the one that gains most for each of its atoms is named, though another may be more stable. All four functionals put every checked deposition from a halide, a carbonyl or RuO4 too far uphill, by about half of its enthalpy's mean size, so a lack of growth, or etching, may be false even where they agree.", "doubt": "The precursor's carbon has no sink in the model's main runs, so any that stays shuts the face, and limits the growth by assumption. A lack of deposition by the precursor alone, or a window's upper end, is therefore no sign that it's stable. In the other limit, if its carbon can also become graphite with no barrier, which may be too easy, the precursor alone first goes on depositing at 200 °C in rev-vdW-DF2. Only bare C atoms and chains become graphite, so any other fragments can jam the face, and delay that by over 100 K. ", "rev-vdW-DF2": {"outcomes": {"50 to 150 °C": "no growth of W, with solid WC favoured", "175 to 275 °C": "no growth of W, with solid C favoured", "300 to 425 °C": "no growth of W, with solid WC favoured", "450 to 650 °C": "no growth of W, with solid C favoured"}, "°C": [100, 150, 200, 250, 300, 350, 400], "W in a cycle": [0, 0, 0, 0, 0, 0, 0], "W from the precursor alone, with no sink for its carbon": [0, 0, 0, 0, 0, 0, 0], "W from the precursor alone, if its residues can form solids, and its carbon graphite, with no barrier": [0, 0, 3.9, 260, 720, 500, 290], "C left in broken ligands by its first dose": [8.3, 8.3, 8.3, 15, 14, 14, 14], "at_400_°C_where_the_cycles_give_no_growth": {"left_on_each_nm2": {"C2*": 7.0}, "most_limiting_step": "The face is still slowly filling with C, of which the doses remove less than they bring."}}, "r²SCAN+rVV10": {"outcomes": {"50 to 150 °C": "no growth of W, with solid WC favoured", "175 to 225 °C": "no growth of W, with solid C favoured", "250 to 500 °C": "no growth of W, with solid WC favoured", "525 to 650 °C": "no growth of W, with solid C favoured"}, "°C": [100, 150, 200, 250, 300, 350, 400], "W in a cycle": [0, 0, 0, 0, 0, 0, 0], "W from the precursor alone, with no sink for its carbon": [0, 0, 0, 0.021, 0, 0, 0], "W from the precursor alone, if its residues can form solids, and its carbon graphite, with no barrier": [0, 0, 0.024, 1.6, 90, 140, 100], "C left in broken ligands by its first dose": [8.3, 8.3, 8.3, 12, 13, 14, 14], "at_400_°C_where_the_cycles_give_no_growth": {"left_on_each_nm2": {"C2*": 7.0}}}, "optB88-vdW": {"outcomes": {"50 to 650 °C": "no growth of W, with solid C favoured"}, "°C": [100, 150, 200, 250, 300, 350, 400], "W in a cycle": [0, 0, 0, 0, 0, 0, 0], "W from the precursor alone, with no sink for its carbon": [0, 0, 0, 0, 0, 0, 0], "W from the precursor alone, if its residues can form solids, and its carbon graphite, with no barrier": [0, 1.4, 15, 140, 180, 120, 79], "C left in broken ligands by its first dose": [8.3, 14, 14, 14, 13, 13, 13], "at_400_°C_where_the_cycles_give_no_growth": {"left_on_each_nm2": {"C2*": 7.0, "O*": 0.27}}}, "RPBE": {"outcomes": {"50 to 75 °C": "no growth of W, with solid C favoured", "100 to 650 °C": "no growth of W, with solid WC favoured"}, "°C": [100, 150, 200, 250, 300, 350, 400], "W in a cycle": [0, 0, 0, 0, 0, 0, 0.0054], "W from the precursor alone, with no sink for its carbon": [0, 0, 0, 0, 0, 0, 0.0057], "W from the precursor alone, if its residues can form solids, and its carbon graphite, with no barrier": [0, 0, 0, 0, 0, 0, 0.0057], "still_changing_in_the_last_cycle": "425 °C", "C left in broken ligands by its first dose": [0, 0, 0, 0.0078, 0.019, 0.04, 0.078], "at_400_°C_where_the_cycles_give_no_growth": {"left_on_each_nm2": {"C2*": 5.2, "O*": 2.4, "C*": 0.068}, "most_limiting_step": "The face is still slowly filling with C, of which the doses remove less than they bring."}}, "rev-vdW-DF2, if every adsorbate crowds every other": {"50 to 225 °C": "no growth of W, with solid WC favoured", "250 to 275 °C": "no growth of W, with solid C favoured", "300 to 625 °C": "no growth of W, with solid WC favoured", "650 °C": "no growth of W, with solid C favoured"}}, "one_simulated_cycle": {"about": "Cycle 100 of rev-vdW-DF2's simulation at 400 °C, on each nm². Only the largest amounts are given.", "doses": [{"dose": "W(C6H6)2", "gases_given_off_less_taken_up": {}, "left_after_its_purge": {"C2*": 7.0}}, {"dose": "CH3CH(CH3)OH", "gases_given_off_less_taken_up": {}, "left_after_its_purge": {"C2*": 7.0}}]}, "simulated_window_up_to_400_°C": {"rev-vdW-DF2": "none", "r²SCAN+rVV10": "none", "optB88-vdW": "none", "RPBE": "none", "agreement": "No functional has one.", "rev-vdW-DF2, if every adsorbate crowds every other": "none"}}